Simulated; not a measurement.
{"film": "amorphous InGaZnO₄ of low density (4.75 g/cm³)", "defect": "an oxygen vacancy", "series": "Oxygen vacancies in amorphous InGaZnO₄ of low density (4.75 g/cm³), from site to site", "method": "Plane-wave PAW DFT in our DFT code, at the one k-point (¼, ¼, ¼) and at the film's own fixed lattice. r²SCAN found the structures, with the middle of a smooth cutoff at 330 eV in the searches and then at 540 eV. HSE06, DD-PBE0 and HISS are single points at those structures, at 510 eV. DD-PBE0 has 1/ε∞ = 0.337 of exact exchange, by the film's calculated ε∞, and HISS is a double range-separated hybrid. An even number of electrons was relaxed without spin, and then tested for a lower magnetic state in r²SCAN, but in the hybrids only at saddles with a narrow gap. \"HSE06, relaxed\" is no single point, but has each structure converged again in HSE06. At each charge DFT relaxed starting structures about the site, and for a full shell that stayed there a learned potential proposed more. The lowest form at the site was taken, which needn't be the lowest in the cell. Where hops were searched, it then settled, step by step, into any lower minimum that it reaches with its electrons kept, either over less than 0.2 eV or, if that minimum is no hop away, by a way no higher than its lowest hop. Values are for the settled form unless they say otherwise. A vacancy lies at that O site of the perfect film which is left over when all O are matched to those by the least movement, so it can move while trapped electrons stay on some of the same metals. An ionised one often settles at another site, and its main level then includes that move. Annealing, which wasn't done, would let an ionised one find lower sites and the glass close up further about it, and so raise its levels. A formation energy has the Fermi level at the conduction edge, counts O from ½O₂ and H from ½H₂ at rest, and has Kumagai and Oba's correction for a charge's images. A level (q/q′) is the Fermi level at which those charges tie. Levels are counted from the same method's conduction edge in the perfect cell, with its atoms at rest, so a negative one is in the gap and a positive one in the band. That edge is at Γ, from a 2×2×2 mesh. Electrons that spread over more than a quarter of the atoms are the band's, and give no value. Atoms' shares and charges, lengths and harmonic wavenumbers are r²SCAN's. A free energy adds the ideal gas and three modes for each atom that comes or goes, and no other change in the film's vibrations or edges. To see whether the glass itself had relaxed, each full shell's form was undone, with any missing O put back in the best of up to 25 holes. A form one hop away wasn't, and may include such a gain. It's the end of one of the lowest few hops, and others may end lower. In, Ga and Zn count as bonded to O within 2.65, 2.35 and 2.5 Å, and to H within 2.45, 2.2 and 2.25. A bond to O is broken or made if it passes that by 0.15 Å on both sides. Coordinates are in Å from the O, the vacant site, the H or the middle of two H.", "film's_making": "The film is modelled by 8 cubic, periodic and stoichiometric cells of 168 atoms, with no surface and no hydrogen of their own. A learned potential cooled each from a melt, at 10 K/ps from 1,900 to 700 K, in a swollen box that it then released, which left it less dense, with wider voids. r²SCAN relaxed the cells to zero pressure, though a cube keeps a shear stress of about 1 GPa, and aged them: it put a vacancy (neutral, and +2) or a proton at each O, or a hydride beside each metal atom, relaxed, undid that and relaxed again, and kept any form that was over 0.04 eV lower with no O–O or metal–metal bond. A wider search can still find lower ones. A sputtered or ALD film isn't made so, and its structure may differ.", "known_errors": "At 34 sites r²SCAN's search was repeated with twice the effort and another seed. Of their 60 forms, 49 kept their energy within 0.05 eV. Seven came out lower, by up to 0.4 eV (about 30% of r²SCAN's gap), and four higher, by up to 0.75. Forms in five compositions were relaxed again in cells eight times as large, in r²SCAN at the lower cutoff and with no new search. Some bare vacancies then gave their electrons to the band, and fell by 0.4 to 1.5 eV (30% of r²SCAN's gap or more), so the small cell can hold forms that a film wouldn't. They were all three neutral ones whose filled level lay within 0.3 eV of the conduction edge, three of 13 from there to 0.7, and seven of nine at +1 within 0.6, but none of 13 deeper forms. With electrons kept at the defect, 39 levels moved by 0.05 eV (root mean square; 4% of that gap), and 81 formation energies by 0.06, but 20 others, in which more than five atoms move over 0.5 Å, by 0.18 (15%). At the same structures, 16 r²SCAN levels differed in VASP by 0.04 eV, and 40 formation energies by 0.07 (root mean squares; 3 and 5% of the gap). From each method's conduction edge, 29 levels lay on average 0.57 eV higher in r²SCAN than in the RPA with G₀W₀'s edge, and 0.40 higher in HSE06 (19 and 14% of G₀W₀'s gap). DD-PBE0's and HISS's differed from the RPA's by 2 and 5% of it (root mean squares), though their gaps are 17% wider. Where the ionised vacancy barely stays at its site, how far it settles depends on the search. ", "lab_check": "We found no measured thermodynamic level or formation energy of this defect in an amorphous film, so those and their trends with composition are unchecked. In crystalline ZnO, each method makes the vacancy deep, with no stable +1 charge, as is observed. Its filled level's depth there was 32% (1.0 eV) less than its absorption peak's energy in HSE06, which misses our bar of 0.8 eV, and 9 to 11% less in DD-PBE0 and HISS. With no bar set, 53 neutral vacancies' filled levels in amorphous InGaZnO₄ were compared with the mean optical depths of states in two sorts of transistor, which were put down to vacancies only by comparison with DFT. On average HSE06's were 17 and 31% too shallow, DD-PBE0's 36 and 13% too deep, and HISS's within 15%. HSE06's gap of amorphous InGaZnO₄ is 21% under measured ones, and DD-PBE0's and HISS's are 8 to 9% over.", "cell": {"atoms": "In24 Ga24 Zn24 O96", "side_Å": 13.65, "film's_density_g/cm³": 4.75}, "site": "cell 3, site 135 (In2Ga), an O that was chosen at random, apart from its cell's others", "that_O_in_the_perfect_film": {"its_metals_(and_how_many_O_each_has)": "Ga at 1.84 Å (4 O), In at 2.06 Å (4 O), In at 2.10 Å (4 O)", "Bader_charge_e": -1.29, "electron's_potential_energy_over_the_mean_at_O_eV": -0.14, "atoms_within_3.5_Å_xyz": "O 0.00 0.00 0.00; Ga 0.32 -0.35 1.78; In -0.04 -1.60 -1.30; In 1.24 1.66 -0.33; O 2.17 -0.12 1.84; O 0.46 1.73 -2.30; O -0.59 0.85 2.80; O 1.04 -2.88 -0.08; O -0.27 -1.97 2.39; O 0.56 3.06 0.96; O -1.63 -2.82 -0.75; Zn -0.72 -3.19 0.89; O 3.19 1.23 -0.55"}, "cell's_gap_eV": {"r²SCAN": 1.5, "HSE06": 2.6, "DD-PBE0": 4.14, "HISS": 3.46, "HSE06, relaxed": 2.64}, "calculated_static_permittivity_in_the_correction": 8.0, "charges": [{"charge": "+2", "starting_structures": "27, of which 5 went to another place or bonding", "film's_change": {"furthest_move": "In by 2.50 Å", "move_over_0.5_Å": "4 In, 22 O, 7 Zn and 3 Ga", "bonds_broken": "4 In–O and 9 Zn–O", "bonds_made": "8 In–O, 2 Ga–O and 6 Zn–O"}, "atoms_within_3.5_Å_xyz": "O -0.36 1.71 1.12; In 1.40 1.72 0.14; Ga 0.10 0.25 2.28; O 0.44 1.77 -1.79; O -0.30 -1.53 2.06; O 1.93 0.43 1.89; Zn -0.47 -2.75 0.55; O 1.17 -2.87 -0.54; In 0.63 0.26 -3.18; O 3.19 1.12 -0.47", "formation_energy_eV": {"r²SCAN": 3.54, "HSE06": 3.81, "DD-PBE0": 5.21, "HISS": 4.92, "HSE06, relaxed": 3.85}, "of_which_the_images'_correction_in_r²SCAN_eV": 0.55}, {"charge": "+1", "starting_structures": "4, of which 2 gave electrons to the conduction band", "film's_change": {"furthest_move": "In by 1.47 Å", "move_over_0.5_Å": "1 In and 2 Zn", "bonds_broken": "1 In–O and 1 Zn–O", "bonds_made": "1 In–O and 1 Zn–O"}, "trapped_electrons'_Kohn–Sham_level_eV": {"r²SCAN": -1.16, "HSE06": -1.8, "DD-PBE0": -3.16, "HISS": -2.4, "HSE06, relaxed": -1.73}, "formation_energy_eV": {"r²SCAN": 4.38, "HSE06": 4.46, "DD-PBE0": 5.17, "HISS": 5.1, "HSE06, relaxed": 4.49}, "of_which_the_images'_correction_in_r²SCAN_eV": 0.17}, {"charge": "0", "starting_structures": "22, of which 3 gave electrons to the conduction band", "film's_change": {"furthest_move": "In by 0.33 Å"}, "trapped_electrons'_Kohn–Sham_level_eV": {"HSE06": -2.28, "DD-PBE0": -3.66, "HISS": -2.93, "HSE06, relaxed": -2.29}, "formation_energy_eV": {"r²SCAN": 3.65, "HSE06": 3.48, "DD-PBE0": 3.65, "HISS": 3.91, "HSE06, relaxed": 3.48}}], "level_(+2/0)_from_the_conduction_edge_eV": {"r²SCAN": 0.06, "HSE06": -0.16, "DD-PBE0": -0.78, "HISS": -0.51, "HSE06, relaxed": -0.18}, "stable_charge_at_the_conduction_edge,_before_any_hop": {"r²SCAN": "+2", "HSE06": "0", "DD-PBE0": "0", "HISS": "0", "HSE06, relaxed": "0"}, "those_methods_agree_on_it": false, "levels_with_every_charge_at_the_chosen_site_eV": {"(+2/+1)": {"r²SCAN": 0.84, "HSE06": 0.65, "DD-PBE0": -0.05, "HISS": 0.18, "HSE06, relaxed": 0.64}, "(+1/0)": {"r²SCAN": -0.73, "HSE06": -0.98, "DD-PBE0": -1.52, "HISS": -1.19, "HSE06, relaxed": -1.0}}, "correlation_energy_U_there,_the_second_electron's_level_less_the_first's_eV": {"r²SCAN": -1.57, "HSE06": -1.63, "DD-PBE0": -1.47, "HISS": -1.37, "HSE06, relaxed": -1.64}, "notes": ["At charge +2, the film doesn't go back once the defect is undone, but in r²SCAN stays 0.47 eV over where it began.", "At charge +1, the program warns of unconfirmed_state in HSE06."], "note_on_the_runs": "A run of rough relaxations has up to four, with the time of all and the steps of the longest.", "run_times": ["rough r²SCAN relaxations of a search, in our DFT code, 31 runs (167 to 168 atoms): 50 to 772 s each on 8 vCPUs (AMD EPYC, Intel Xeon).", "relaxations with a learned potential, and not DFT, 2 runs (167 atoms): 6 to 7 s each on one shared H100.", "r²SCAN relaxation and single point, in our DFT code, 5 runs (167 to 168 atoms): 251 to 593 s each on 8 vCPUs (AMD EPYC, Intel Xeon).", "single points in HSE06, DD-PBE0, HISS, with the search for lower states, in our DFT code, 4 runs (167 to 168 atoms): 40 to 168 s each on one H200.", "HSE06 relaxation and single point, in our DFT code, 3 runs (167 to 168 atoms): 22 to 66 s each on one H200.", "rough r²SCAN relaxations of a search, in our DFT code, 2 runs (167 atoms): 240 to 446 s each on 4 vCPUs (AMD EPYC).", "HSE06 relaxation and single point, in our DFT code (167 atoms): 33 s on one H100.", "the molecule O₂ in each method, in our DFT code (2 atoms): 75 s on one H200.", "r²SCAN force constants by finite differences, in our DFT code (168 atoms): 219 s on 8 vCPUs (AMD EPYC).", "single points in r²SCAN, HSE06, DD-PBE0, HISS, with the search for lower states, in our DFT code (168 atoms): 146 s on one H200.", "single points in HSE06, with the search for lower states, in our DFT code (168 atoms): 39 s on one H200."]}